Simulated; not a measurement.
{"formula": "Sr3Ag2Ge4", "space_group": "C2/m", "property": "orbital make-up of the electronic states", "method": {"name": "r²SCAN, with Löwdin's projections of the states", "program": "our DFT code", "known_error": "In our tests on 61 crystals, our DFT code and VASP agreed within 0.05 eV on a centre and 1 point on a share nine times in ten, but another choice of orbitals often changes a share by 10 to 60% of itself, and typically moves a centre by 0.1 eV, or by 0.3 for an early metal's d and 0.7 for a metal's p."}, "notes": ["Our DFT code projects the states on free atoms' orbitals, made orthogonal by Löwdin's method, and our own script averages over energy, so counts and shares are approximate.", "A shell's centre is the mean energy of the middle 80% of its filled states, over all its element's atoms, and its marks are the means around their 10% and 90% points. Its count includes its share of the bonds, so a formally empty shell has one too.", "Energies are from the Fermi level, and states are counted down to −12 eV, or −17 for Ge 4s and Ge 4p. A shell may have gaps between its marks, so its centre is a mean and needn't be a level. Weight in a distant band can pull a mark far out, and the centre too.", "Densities of states are of both spins, and are converged to about 5%, except beside narrow peaks and in dips. Those at the Fermi level are averaged over about 0.1 eV, so beside a steep edge they take in its tail.", "The rest of the states lies in shells that aren't named, such as most elements' outer s, or in no orbital, as between the atoms. Most metals' empty p shells aren't projected on, so their neighbours' counts and shares take in part of that weight.", "The empty d shell of Sr is projected on for the shares, and not for the counts.", "The d shell of Sr is wide enough to take in part of the neighbours' states, so its weight at the Fermi level can be too high."], "structure": {"cell": {"a": 11.982, "b": 4.36, "c": 8.941, "beta": 99.15}, "sites": [["Sr", "2a", 0, 0, 0], ["Sr", "4i", 0.3339, 0, 0.332], ["Ag", "4i", 0.3907, 0, 0.7194], ["Ge", "4i", 0.0534, 0, 0.3947], ["Ge", "4i", 0.281, 0, 0.943]], "relaxed_in": "r²SCAN", "starting_structure": "a calculated one from the Alexandria database"}, "values": {"filled_shells": {"Ag 4d": {"electrons_per_atom": 9.8, "centre_eV": -5.22, "lower_mark_eV": -5.8, "upper_mark_eV": -4.5}, "Ge 4s": {"electrons_per_atom": 1.6, "centre_eV": -8.47, "lower_mark_eV": -10.3, "upper_mark_eV": -3.6}, "Ge 4p": {"electrons_per_atom": 3.5, "centre_eV": -2.34, "lower_mark_eV": -6.2, "upper_mark_eV": -0.5}}, "states_at_the_fermi_level_per_eV_per_atom": 0.43, "mean_states_per_eV_per_atom_in_ranges_from_the_fermi_level": {"−1.5 to 0 eV": 0.48, "−0.3 to 0 eV": 0.44, "0 to 0.3 eV": 0.44, "0 to 1.5 eV": 0.32}, "shares_at_the_fermi_level_percent": {"Ge 4p": 50, "Sr 4d": 37, "Ag 4d": 4, "Ge 4s": 2, "the rest": 7}, "states_at_the_fermi_level_per_eV_per_atom_of_its_element": {"Sr 4d": 0.48, "Ag 4d": 0.073, "Ge 4s": 0.023, "Ge 4p": 0.48}}, "ground_state": {"method": "r²SCAN", "program": "our DFT code", "energy_above_hull_meV_per_atom": 24, "magnetic_order": "none"}, "notes_on_the_results": {"notes": ["Within 1.5 eV of the Fermi level the density of states, per eV and atom and averaged over about 0.1 eV, is highest (0.69) at the lower end of that range. Within 1.5 eV of the Fermi level it is lowest (0.16) at +0.55 eV."]}, "run_times": {"this_property": ["Our DFT code, r²SCAN single point with density of states, 2 runs (9 atoms, 324 k-points, 2,048-point k-mesh for the density of states): 52 to 57 s each on 16 vCPUs (AMD EPYC).", "Of these, the runs added for the analysis of the shells (methods run: r²SCAN) used 14 vCPU-minutes.", "Of these, the runs added for the analysis of the Fermi level (methods run: r²SCAN) used 15 vCPU-minutes.", "A calculation may also rest on runs that weren't added for it."]}}